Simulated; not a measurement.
{"formula": "HfIr", "space_group": "Cmcm", "property": "electric field gradients and quadrupole couplings", "method": {"name": "r²SCAN", "program": "dft", "known_error": "These runs use's own PAW data, which differ from the ground state's."}, "notes": ["The gradients are for atoms at rest. Vzz is the tensor's principal value of largest size. A coupling is the size of eQVzz/h, for the isotope's tabulated quadrupole moment Q (Stone, IAEA, INDC(NDS)-0833, 2021). A site's number counts its element's sites in the structure's order.", "Spin–orbit coupling is left out, which can move the gradients at and beside Hf and Ir. In our tests it moved some heavy elements' by next to nothing, and Bi's in Bi₂Se₃ by over half."], "caution": "Some of these results are doubtful; see the notes after them.", "values": {"sites": {"Hf1": {"Vzz_1e21_V_per_m2": 7.39, "asymmetry": 0.32, "isotope": "177Hf", "quadrupole_coupling_size_MHz": 602, "highest_NQR_line_MHz": 128}, "Hf2": {"Vzz_1e21_V_per_m2": -5.76, "asymmetry": 0.19, "isotope": "177Hf", "quadrupole_coupling_size_MHz": 470, "highest_NQR_line_MHz": 100}, "Ir1": {"Vzz_1e21_V_per_m2": 16.9, "asymmetry": 0.71, "Vzz_axis": "along a", "isotope": "191Ir", "quadrupole_coupling_size_MHz": 333, "highest_NQR_line_MHz": 180}, "Ir2": {"Vzz_1e21_V_per_m2": 23.5, "asymmetry": 0.19, "Vzz_axis": "along a", "isotope": "191Ir", "quadrupole_coupling_size_MHz": 464, "highest_NQR_line_MHz": 233}}}, "structure": {"cell": {"a": 3.333, "b": 19.634, "c": 4.361}, "sites": [["Hf", "4c", 0, 0.0606, 0.25], ["Hf", "4c", 0, 0.8052, 0.25], ["Ir", "4c", 0, 0.4434, 0.25], ["Ir", "4c", 0, 0.6679, 0.25]], "relaxed_in": "r²SCAN", "starting_structure": "a calculated one from the Alexandria database"}, "ground_state": {"method": "r²SCAN", "program": "dft", "energy_above_hull_meV_per_atom": 0, "magnetic_order": "none"}, "notes_on_the_results": {"notes": ["By Löwdin's projections in the DFT code, Ir1's d orbitals hold 8.01 electrons, and dxy + dx²−y² − (dxz + dyz)/2 − dz² is −0.06, with z along the axis of Vzz; Ir2's d orbitals hold 8.01 electrons, and dxy + dx²−y² − (dxz + dyz)/2 − dz² is −0.03, with z along the axis of Vzz. These counts move charge from anions to cations, so they compare only between sites with like neighbours, and to about 0.03 electron. A positive imbalance makes Vzz more positive, but uneven p orbitals, which aren't counted, often outweigh it.", "The gradient at Ir1 and Ir2 is less sure than the known error says.", "At Hf1 and Hf2, a coarser mesh of k-points may change the gradient by up to a quarter, or by 0.04 × 10²¹ V/m² where it is small.", "The remaining notes are on the crystal's structure and ground state.", "Learned potentials relaxed some other structures of this formula and put them higher, and DFT didn't calculate them, so one may still be lower."]}, "run_times": {"this_property": ["r²SCAN single point with electric field gradients (8 atoms, 2,750 k-points): 38 s on 16 vCPUs (Intel Xeon).", "r²SCAN single point with electric field gradients on a coarser k-mesh as a check (8 atoms, 1,280 k-points): 45 s on 4 vCPUs (Intel Xeon).", "r²SCAN single point (8 atoms, 640 k-points): 44 s on 4 vCPUs (AMD EPYC).", "Together these used 16 vCPU-minutes."]}}